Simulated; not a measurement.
{"formula": "Ta3VW6", "space_group": "P2_1/m", "property": "plasma frequency and Fermi velocity", "method": {"name": "r²SCAN", "program": "The DFT code and BoltzTraP2 26.3.1", "known_error": "In our tests on 28 metals, its plasma frequencies missed the measured ones by 13% in the median and were mostly too high, most of all in the magnets Fe and FeSn, at 1.7 and 2.6 times the measured."}, "notes": ["BoltzTraP2 interpolated the bands from 9984 irreducible k-points. The sums over the Fermi surface are at 300 K, without spin–orbit coupling. The plasma frequency is Drude's, unscreened. All electrons are taken to have one mean free path λ, which isn't calculated. Correlations that make electrons heavier are left out."], "caution": "Some of these results are doubtful; see the notes after them.", "structure": {"cell": {"a": 7.811, "b": 4.5, "c": 9.549, "beta": 105.78}, "sites": [["Ta", "2e", 0.0517, 0.25, 0.4015], ["Ta", "2e", 0.2507, 0.25, 0.0006], ["Ta", "2e", 0.8479, 0.25, 0.7979], ["V", "2e", 0.4507, 0.25, 0.5984], ["W", "2e", 0.1564, 0.25, 0.6986], ["W", "2e", 0.3585, 0.25, 0.3062], ["W", "2e", 0.5463, 0.25, 0.8969], ["W", "2e", 0.6489, 0.25, 0.2019], ["W", "2e", 0.741, 0.25, 0.4974], ["W", "2e", 0.9475, 0.25, 0.1015]], "relaxed_in": "r²SCAN", "starting_structure": "a calculated one from the Alexandria database"}, "values": {"plasma_frequency_eV": 6.11, "rms_fermi_velocity_1e5_m_per_s": 6.93, "resistivity_times_mean_free_path_1e-16_ohm_m2": 9.93, "lowest_plasma_frequency_eV": 6.01, "highest_plasma_frequency_eV": 6.31, "resistivity_times_mean_free_path_along_best_axis_1e-16_ohm_m2": 9.47, "resistivity_times_mean_free_path_along_worst_axis_1e-16_ohm_m2": 10.2}, "ground_state": {"method": "r²SCAN", "program": "dft", "energy_above_hull_meV_per_atom": 40, "magnetic_order": "none"}, "notes_on_the_results": {"notes": ["The plasma frequency is 6.31 eV at 11° from a, 6.02 along b and 6.01 at 11° from the normal to the ab plane, with a root mean square of 6.11. On their own k-mesh, these sums have 0.48 states per eV and atom at the Fermi level.", "The resistivity times λ is 9.47 × 10⁻¹⁶ Ω m² at 8° from a and 10.2 across that direction, with a harmonic mean of 9.93.", "These figures aren't quite converged: between the two densest k-meshes that were used, the lowest, the middle and the highest plasma frequency differ by 0.25, 0.27 and 0.22 eV, and their root mean square by 4%."]}, "run_times": {"this_property": ["r²SCAN single point with band energies, 29 runs (20 atoms, 144 k-points): from 15 s (bands at 72 k-points) to 2.4 min (bands at 732 k-points) on 16 vCPUs, summing to 41 min.", "BoltzTraP2, band interpolation and Boltzmann transport, 4 runs (20 atoms): from 8 s (12 bands, 72 irreducible k-points) to 23 s (13 bands, 1,310 irreducible k-points) on 4 vCPUs (AMD EPYC), summing to 58 s.", "BoltzTraP2, band interpolation and Boltzmann transport, 2 runs (20 atoms, 13 bands): 48 s (3,659 irreducible k-points) and 9.3 min (9,984 irreducible k-points) on 32 vCPUs (AMD EPYC).", "Together these used 16 vCPU-hours."]}}